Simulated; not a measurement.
{"formula": "Li3Ag4Zn2", "space_group": "P-3m1", "property": "optical response and colour of a metal", "method": {"name": "r²SCAN", "program": "dft", "known_error": "In our tests on 21 metals, its reflectance near 633 nm missed the measured one by 4 percentage points in the median, but by 19 to 28 in copper, TiN and AuAl₂, and in an earlier test by 38 in VN."}, "notes": ["The spectrum is that of independent particles, without local fields or spin–orbit coupling. The free electrons' damping isn't calculated, but taken as 0.1 eV. The transitions between bands are smeared by 0.1 eV, and their lifetimes, which would smooth peaks and dips, are left out.", "A reflectance is a flat surface's at normal incidence, and the colour is that of its mirror reflection in daylight. They and ε are means over polarisations. The film is free-standing and has that mean ε, and the sunlight is AM1.5G. The sphere is far smaller than the wavelength, and a value for a range is a mean over photon energy.", "r²SCAN puts the filled d bands of Ag too high, so any transitions from them begin too low, in a true metal by some tenths of an eV.", "The lowest plasmon is taken as the first energy at which ε₁ rises through zero with an ε₂ under 2, or under 5 if that zero is sharp. The strongest peak of energy loss can lie far higher. Over 8 eV ε₁ often grazes zero, so the plasmon can be many eV wide, and another zero could have counted. Its energy hasn't been tested against measurement."], "values": {"unscreened_plasma_energy_of_free_electrons_eV": 7.5, "least_unscreened_plasma_energy_over_polarisations_eV": 6.27, "polarisation_of_plasmon_and_onset": "across c", "lowest_plasmon_eV": 8.38, "interband_onset_eV": null, "reflectance_percent": {"450 nm": 88, "550 nm": 91, "633 nm": 92, "650 nm": 92}, "permittivity_at_633_nm": {"ε1": -20, "ε2": 4.5}, "interband_ε2": {"0.5 eV": 100, "0.75 eV": 46, "1 eV": 24, "1.25 eV": 16, "1.5 eV": 8.8, "2 eV": 3.5, "3 eV": 1.1, "5 eV": 4.1}, "plasmonic_quality_−ε1/ε2_at_633_nm": 4.6, "colour_CIELAB": {"L*": 96, "a*": 0, "b*": 2, "C*": 2}, "sunlight_absorbed_by_an_opaque_piece_percent": 10, "daylight_through_a_10_nm_film_percent": 45, "width_of_hyperbolic_range_eV": 0.0, "absorption_of_a_small_sphere_in_water_um2_per_um3": {"400 to 700 nm": 19, "700 to 1350 nm": 1.1}, "mean_interband_ε2_from_800_to_2500_nm": 34}, "structure": {"cell": {"a": 4.41, "c": 8.221}, "sites": [["Li", "1a", 0, 0, 0], ["Li", "2d", "1/3", "2/3", 0.4437], ["Ag", "2c", 0, 0, 0.3281], ["Ag", "2d", "1/3", "2/3", 0.1112], ["Zn", "2d", "1/3", "2/3", 0.7806]], "relaxed_in": "r²SCAN", "starting_structure": "a guess, made by putting other elements into another crystal's structure, and relaxing or resizing it with learned potentials"}, "ground_state": {"method": "r²SCAN", "program": "dft", "energy_above_hull_meV_per_atom": 2, "magnetic_order": "none"}, "notes_on_the_results": {"notes": ["The free electrons' plasma energy is 7.50 eV (8.0 across c and 6.3 along c). The plasmon is given for light polarised across c, where the crystal conducts best. That polarisation's ε₁ first rises through zero at 3.83 eV, but with an ε₂ of 2.5 that is too damped to count as a plasmon. With such a loss a zero counts only if its width is under a fifth of its energy, and this one's width is 0.96 eV. The lowest zero that is sharp, or has little loss, is the plasmon at 8.38 eV. By axis, the lowest plasmons are: none under 8 eV (a zero at 3.83 eV is too damped) across c and 3.71 eV along c.", "Up to 8 eV, the mean ε₂ of the transitions between bands has a local peak of 4.9 at 4.2 eV. For light polarised across c, the ε₂ of the transitions between bands is already over 1 at 0.3 eV, the lowest energy that is looked at, so no onset is given. But it falls under 1 higher up. Counting only energies below 5 eV, it stays there longest from 2.86 eV, and that stretch ends at 3.40 eV. A clear window, in which it stays under 1 just above the plasmon, is looked for only where the plasmon lies under 5 eV.", "At 633 nm, depending on the polarisation, it reflects 93% across c and 88% along c, a contrast of 5 points.", "Between 0.5 and 5 eV, a small sphere of it in water absorbs with its most prominent peak at 3.26 eV, where its cross-section for each volume is 319 μm² per μm³ and ε is −3.6 + 0.99i. The sphere's plasmon needs ε₁ near −3.5 and a small ε₂.", "From 3.72 eV to 3.83 eV, ε₁ is negative for one polarisation and positive for another. But to count as hyperbolic it has to be larger in size than ε₂ in both, and no such range is 0.05 eV wide. Within that stretch it comes nearest at 3.76 eV, where ε is −0.40 + 2.2i across c and 0.43 + 2.2i along c."]}, "run_times": {"this_property": ["r²SCAN single point with independent-particle optics (9 atoms, 576 k-points, 100 bands, k·p interpolation between the k-points): 2.4 min on 4 vCPUs (Intel Xeon)."]}}